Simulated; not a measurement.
{"formula": "MgCdTe2", "space_group": "Pmc2_1", "property": "point defect", "of": {"defect": "Li on Cd's site"}, "method": {"name": "r²SCAN+rVV10 supercell at one k-point, searched from several starting structures in PBEsol, corrected for its size, and set against HSE06's band edges", "program": "VASP 6.6.1, with our DFT code for the band edges and the permittivity, and pydefect 0.10.1 for the correction", "known_error": "Twenty-four acceptors' levels were 0.26 eV from measured ones on average, and mostly too deep, and localised holes were up to 0.8 eV too deep; formation energies were 0.5 eV off for Schottky and Frenkel pairs, nearly all in halides, and a like calculation of neutral oxygen vacancies was 0.8 eV off."}, "notes": ["Charges from +1 to −1 were calculated, in a supercell of 48 atoms whose images lie 10.9 Å apart. There, at one mean-value k-point, away from Γ, VASP relaxed eight defect structures with PBEsol, and then, with r²SCAN+rVV10, the best at each charge that the defect held. A relaxation stops, often at its first step in the second functional, once it is predicted to gain under 4 meV more in the first or 8 meV in the second, and that gain is counted. One that runs out of steps may have up to 50 meV left. The size correction (after Kumagai and Oba) uses a static permittivity of 8.3 to 8.8 by axis.", "The remaining notes are on the crystal's structure and ground state.", "The gap in r²SCAN+rVV10 is typically 20 to 30% too narrow, by our tests.", "With spin–orbit coupling a gap in r²SCAN+rVV10 is usually too narrow, so it needn't be nearer the real one than the gap without."], "caution": "Some of these results are doubtful; see the notes after them.", "values": {"host_band_gap_eV": 2.42, "stable_charges": [0, -1], "further_charges_may_be_stable": true, "transition_levels": [{"charges": "0/-1", "above_valence_band_eV": 0.34, "below_conduction_band_eV": 2.07}], "formation_energy_with_fermi_level_at_valence_band_top_eV": {"+1": 1.33, "0": 1.04, "-1": 1.38}, "formation_energy_with_fermi_level_in_mid_gap_eV": 0.17, "growth_for_these_energies": {"favours_the_defect": "most", "chemical_potentials_from_elements_at_0_K_eV": {"Li": -1.72, "Cd": -0.94}, "in_equilibrium_with": ["solid MgTe from the Materials Project", "solid Li₂Te from the Materials Project", "solid MgTe₂ from the Materials Project"]}, "unpaired_electrons": {"0": 1, "-1": 0}, "capture_of_a_carrier": {"charge_before": 0, "captures": "electron", "zero_phonon_line_eV": 2.07, "relaxation_energy_eV": 0.36, "mean_phonon_energy_meV": 22, "huang_rhys_factor": 16.0, "classical_barrier_to_nonradiative_capture_eV": 2.04, "emission_peak_if_radiative_eV": 1.71, "emission_width_at_300_K_eV": 0.33}}, "structure": {"cell": {"a": 4.588, "b": 7.908, "c": 7.498}, "sites": [["Mg", "2a", 0, 0.1665, 0], ["Cd", "2b", 0.5, 0.3332, 0.4986], ["Te", "2a", 0, 0.1639, 0.6283], ["Te", "2b", 0.5, 0.3293, 0.1211]], "relaxed_in": "r²SCAN+rVV10", "starting_structure": "a calculated one from the Alexandria database"}, "ground_state": {"method": "r²SCAN+rVV10", "program": "our DFT code", "energy_above_hull_meV_per_atom": 4, "magnetic_order": "none"}, "notes_on_the_results": {"notes": ["Aligned by the mean electrostatic potential, HSE06's valence-band top lies 0.25 eV below r²SCAN+rVV10's, and its conduction-band bottom 0.11 eV above r²SCAN+rVV10's, whose gap is 2.06 eV with the supercell's settings. These values leave out spin–orbit coupling, which narrows the ground state's gap by 0.25 eV. Unless it is said below, a deep level stays put while those edges move, so its depth changes by that edge's shift.", "At the level (0/−1) the hole is localised on a single Te (one with 1 Cd, 1 Li and 2 Mg neighbours), though it is at the point of spreading. Its energy is taken from the orbital that it empties, in the distorted cell with that orbital filled, since r²SCAN would spread it out, and moves with the valence-band top from r²SCAN to HSE06. It isn't known whether the defect can turn positive, since no starting structure put a second hole into the first one's distortion.", "At a charge of −1, it has 4 Te at 2.74 to 2.77 Å, where Cd had 4 Te at 2.83 Å. At a charge of 0 the defect has the localised hole. 55% of its orbital is on one Te, with 7% on another Te, 4.4 Å away. The first Te's 2 bonds to Mg, of 2.75 Å, lengthen by 0.08 Å, its bond to Li, of 2.76 Å, lengthens by 0.47 Å, and its bond to Cd, of 2.80 Å, lengthens by 0.06 Å. The Te moves 0.34 Å relative to those neighbours.", "At a charge of +1 it or the atoms near it can rearrange, but the best such structure that was found misses being stable by 0.29 eV where it comes nearest: it has 4 Te at 2.64 to 2.83 Å, where Cd had 4 Te at 2.83 Å, and lies 0.6 Å off the site, and 2 Te atoms have moved 0.9 to 1.0 Å off their sites.", "These energies put the crystal 4 meV per atom above its competing phases of other formulas, which is within the functional's error, so it is taken as level with them, which narrows the chemical potentials' range or fixes them.", "At a charge of 0 the defect can capture an electron from the conduction-band bottom, which frees 2.07 eV. The atoms then move, by 4.5 amu^½ Å in mass-weighted distance, and give 0.36 eV to phonons, so the emission peaks at 1.71 eV. Of that relaxation, 0.06 eV is the correction for the cell's size, mostly for the ions' polarisation beyond it. The motion and its forces are only those within the cell. By the forces that set off that motion, the phonons' mean energy is 22 meV, and so the Huang–Rhys factor is 16. That makes the band 0.21 eV wide at half its height in the cold, and 0.33 eV at 300 K. The two states' parabolas cross 2.0 eV up, which is the classical barrier to capture without light. Any error in HSE06's gap passes into these energies. Stiff modes rule the phonons' mean energy, so the Huang–Rhys factor is a lower bound. In our tests in GaN, this method's emission peaks were 0.15 to 0.9 eV too low.", "With the Fermi level less than 1.04 eV below the conduction-band bottom its energy is below zero, so it would form until it had pushed the Fermi level back.", "Only the nearest neighbours are listed, so longer bonds may be left out. HSE06 often makes so wide a gap too narrow, by a few tenths of an eV or, in the widest, by over 2 eV, so levels may lie further from one edge or both than is given, and one just inside the true gap may be missed. The edges' error also passes into the formation energies of charged states, and of those with a shallow or localised carrier.", "Another form of this crystal is 1 meV per atom lower, so this one may be unstable to a distortion that this supercell can't hold."]}, "run_times": {"this_property": ["Our DFT code, r²SCAN single point, 2 runs (8 atoms): 8 s (45 k-points) and 16 s (144 k-points) on 4 vCPUs (AMD EPYC).", "Our DFT code, r²SCAN single point with band energies, 3 runs (8 atoms): from 9 s (45 k-points, bands at 4 k-points) to 16 s (45 k-points, bands at 48 k-points) on 4 vCPUs (AMD EPYC), summing to 37 s.", "Our DFT code, HSE06 single point with band energies (8 atoms, 45 k-points, bands at 2 k-points): 67 s on 16 vCPUs (AMD EPYC).", "Our DFT code, r²SCAN DFPT Γ-point phonons, permittivity and Born charges with their ground state (8 atoms, 54 k-points, 128-point k-mesh for the density and further k-points of its own for the field's response): 78 s on 16 vCPUs (AMD EPYC).", "pydefect, finite-size charge corrections, 10 runs: 2 to 4 s each on 4 vCPUs (Intel Xeon), summing to 26 s.", "Its runs, timed or not, include those on the perfect crystal, and any on an element, but not those behind its hull of competing phases."]}}